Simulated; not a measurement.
{"formula": "In3Sn2GeTe6", "space_group": "C2/m", "property": "orbital make-up of the electronic states", "method": {"name": "r²SCAN+rVV10, with Löwdin's projections of the states", "program": "our DFT code", "known_error": "In our tests on 61 crystals, our DFT code and VASP agreed within 0.05 eV on a centre and 1 point on a share nine times in ten, but another choice of orbitals often changes a share by 10 to 60% of itself, and typically moves a centre by 0.1 eV, or by 0.3 for an early metal's d and 0.7 for a metal's p."}, "notes": ["Our DFT code projects the states on free atoms' orbitals, made orthogonal by Löwdin's method, and our own script averages over energy, so counts and shares are approximate.", "A shell's centre is the mean energy of the middle 80% of its filled states, over all its element's atoms, and its marks are the means around their 10% and 90% points. Its count includes its share of the bonds, so a formally empty shell has one too.", "Energies are from the Fermi level, and states are counted down to −17 eV. A shell may have gaps between its marks, so its centre is a mean and needn't be a level. Weight in a distant band can pull a mark far out, and the centre too.", "Densities of states are of both spins, and are converged to about 5%, except beside narrow peaks and in dips. Those at the Fermi level are averaged over about 0.1 eV, so beside a steep edge they take in its tail.", "The rest of the states lies in shells that aren't named, such as most elements' outer s, or in no orbital, as between the atoms.", "These states are calculated without spin–orbit coupling, which would split In 5p, Sn 5p and Te 5p."], "structure": {"cell": {"a": 19.123, "b": 4.366, "c": 8.789, "beta": 103.54}, "sites": [["In", "2a", 0, 0, 0], ["In", "4i", 0.3323, 0, 0.6665], ["Sn", "4i", 0.3354, 0, 0.1698], ["Ge", "2c", 0, 0, 0.5], ["Te", "4i", 0.1631, 0, 0.5784], ["Te", "4i", 0.1669, 0, 0.0856], ["Te", "4i", 0.498, 0, 0.7389]], "relaxed_in": "r²SCAN+rVV10", "starting_structure": "a calculated one from the Alexandria database"}, "values": {"filled_shells": {"In 5s": {"electrons_per_atom": 1.5, "centre_eV": -4.63, "lower_mark_eV": -8.4, "upper_mark_eV": -0.5}, "In 5p": {"electrons_per_atom": 1.6, "centre_eV": null, "lower_mark_eV": null, "upper_mark_eV": -1.3}, "Sn 5s": {"electrons_per_atom": 1.8, "centre_eV": -6.37, "lower_mark_eV": -9.6, "upper_mark_eV": -1.1}, "Sn 5p": {"electrons_per_atom": 2.0, "centre_eV": null, "lower_mark_eV": null, "upper_mark_eV": -1.0}, "Ge 4s": {"electrons_per_atom": 1.9, "centre_eV": -7.47, "lower_mark_eV": -10.5, "upper_mark_eV": -1.6}, "Ge 4p": {"electrons_per_atom": 2.1, "centre_eV": null, "lower_mark_eV": null, "upper_mark_eV": -1.0}, "Te 5s": {"electrons_per_atom": 1.7, "centre_eV": -11.53, "lower_mark_eV": -12.5, "upper_mark_eV": -7.5}, "Te 5p": {"electrons_per_atom": 4.2, "centre_eV": -3.13, "lower_mark_eV": -6.4, "upper_mark_eV": -1.1}}, "states_at_the_fermi_level_per_eV_per_atom": 0.4, "mean_states_per_eV_per_atom_in_ranges_from_the_fermi_level": {"−1.5 to 0 eV": 0.37, "−0.3 to 0 eV": 0.41, "0 to 0.3 eV": 0.39, "0 to 1.5 eV": 0.23}, "shares_at_the_fermi_level_percent": {"Te 5p": 40, "In 5s": 25, "Sn 5p": 12, "In 5p": 7, "Ge 4p": 6, "Sn 5s": 4, "Te 5s": 2, "Ge 4s": 1, "the rest": 3}, "states_at_the_fermi_level_per_eV_per_atom_of_its_element": {"In 5s": 0.4, "In 5p": 0.11, "Sn 5s": 0.094, "Sn 5p": 0.27, "Ge 4s": 0.046, "Ge 4p": 0.28, "Te 5s": 0.019, "Te 5p": 0.32}}, "ground_state": {"method": "r²SCAN+rVV10", "program": "our DFT code", "energy_above_hull_meV_per_atom": 70, "magnetic_order": "none"}, "notes_on_the_results": {"notes": ["Part of In 5p lies far down, among the s bands, which pull its lower mark down to −12.0 eV, and can pull its centre too, which comes out at −4.93 eV, so neither is given as a value.", "Part of Sn 5p lies far down, among the s bands, which pull its lower mark down to −10.8 eV, and can pull its centre too, which comes out at −3.98 eV, so neither is given as a value.", "Part of Ge 4p lies far down, among the s bands, which pull its lower mark down to −9.7 eV, and can pull its centre too, which comes out at −3.67 eV, so neither is given as a value.", "Within 1.5 eV of the Fermi level the density of states, per eV and atom and averaged over about 0.1 eV, is highest (0.62) at the upper end of that range. Within 1.5 eV of the Fermi level it is lowest (0.009) at +1.05 eV."]}, "run_times": {"this_property": ["Our DFT code, r²SCAN+rVV10 single point with density of states (12 atoms, 256 k-points, 2,048-point k-mesh for the density of states): 1.9 min on 16 vCPUs (AMD EPYC)."]}}